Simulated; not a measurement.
{"formula": "Ba2InSn3", "space_group": "Fmmm", "property": "Mössbauer parameters", "of": {"nucleus": "119Sn"}, "method": {"name": "r²SCAN", "program": "dft", "known_error": "In our tests its isomer shifts missed 27 measured ones by 0.12 mm/s on average, and its splittings were typically a quarter off, and too large for tin(II)."}, "notes": ["The parameters are for atoms at rest. Velocities are for the γ ray of 23.87 keV. The splitting has the sign of eQVzz, for the excited level's tabulated quadrupole moment Q of −132 mb (Stone, IAEA, INDC(NDS)-0833, 2021). A site's number counts its element's sites in the structure's order.", "The isomer shift is against CaSnO₃ or SnO₂, from the density at the nucleus by a straight line that is fitted to the measured shifts of 27 sites. How well it ranks similar crystals hasn't been tested.", "Spin–orbit coupling is left out, which can move the gradients at and beside In and Sn. In our tests it moved some heavy elements' by next to nothing, and Bi's in Bi₂Se₃ by over half.", "Where the asymmetry is near 1, the signs and Vzz's axis say little."], "caution": "The crystal's structure or ground state is in some doubt; see the notes after the results.", "structure": {"cell": {"a": 10.066, "b": 10.26, "c": 16.671}, "sites": [["Ba", "8f", 0.25, 0.25, 0.25], ["Ba", "8g", 0.2422, 0, 0], ["In", "8i", 0, 0, 0.3353], ["Sn", "8i", 0, 0, 0.165], ["Sn", "16m", 0, 0.2435, 0.4143]], "relaxed_in": "r²SCAN", "starting_structure": "a calculated one from the Alexandria database"}, "values": {"sites": {"Sn1": {"isomer_shift_mm_per_s": 2.18, "quadrupole_splitting_mm_per_s": 1.46, "Vzz_1e21_V_per_m2": -15.7, "asymmetry": 0.9, "Vzz_axis": "along a"}, "Sn2": {"isomer_shift_mm_per_s": 2.12, "quadrupole_splitting_mm_per_s": 1.12, "Vzz_1e21_V_per_m2": -13.3, "asymmetry": 0.35, "Vzz_axis": "along a"}}, "mean_isomer_shift_mm_per_s": 2.14}, "ground_state": {"method": "r²SCAN", "program": "dft", "energy_above_hull_meV_per_atom": 89, "magnetic_order": "none"}, "notes_on_the_results": {"notes": ["By Löwdin's projections, Sn1's valence shell holds 1.39 s and 2.79 p electrons, of which the p orbital along the axis of Vzz holds 1.11 electrons, and the two across it 0.84 each on average; Sn2's valence shell holds 1.37 s and 2.79 p electrons, of which the p orbital along the axis of Vzz holds 1.10 electrons, and the two across it 0.84 each on average. These counts move charge from anions to cations, so they compare only between sites with like neighbours, and to about 0.03 electron. In our tests such counts followed large changes of a gradient, but not always those of about 10%. In a few test crystals an s electron was worth about +3.6 mm/s of shift, and a p electron −0.4.", "The remaining notes are on the crystal's structure and ground state.", "Another structure of this formula, one from Alexandria in space group Cm, lies 63 meV per atom below the crystal."]}, "run_times": {"this_property": ["r²SCAN single point with electric field gradients, 2 runs (12 atoms): 16 s (200 k-points) and 37 s (512 k-points) on 16 vCPUs (Intel Xeon).", "r²SCAN single point (12 atoms, 200 k-points): 43 s on 16 vCPUs (Intel Xeon).", "Together these used 26 vCPU-minutes."]}}